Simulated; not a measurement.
{"formula": "Sc4Ir5Ga", "space_group": "P4/mmm", "property": "Bader charges", "method": {"name": "r²SCAN, with Bader's analysis of the density", "program": "our DFT code", "known_error": "In our tests on over 100 crystals, our DFT code's and VASP's mean charges of an element differed by 0.01 e in the median, and by about 0.3 e at most, in perchlorates, where our DFT code's match a calculation with all the electrons."}, "notes": ["Sites are numbered by element in the order of the structure's list, and are given only where an element's atoms differ by 0.05 e or more.", "A Bader charge is not an oxidation state: in a salt it's usually smaller, and in an alloy it also counts how the atoms share the space.", "Our own script averages the atoms' charges, and gives any maximum of the density on a bond between two like atoms of a non-metal or metalloid to those atoms.", "Electrons between the atoms, as in an electride, count as an atom's unless the density has a maximum there.", "The values leave out spin–orbit coupling."], "structure": {"cell": {"a": 3.189, "c": 15.727}, "sites": [["Sc", "2g", 0, 0, 0.1025], ["Sc", "2g", 0, 0, 0.3074], ["Ir", "1c", 0.5, 0.5, 0], ["Ir", "2h", 0.5, 0.5, 0.2047], ["Ir", "2h", 0.5, 0.5, 0.4093], ["Ga", "1b", 0, 0, 0.5]], "relaxed_in": "r²SCAN", "starting_structure": "a calculated one from the Alexandria database"}, "values": {"mean_charges_e": {"Sc": 1.63, "Ir": -1.46, "Ga": 0.75}, "charges_of_unlike_sites_e": {"Ir1": -1.63, "Ir2": -1.63, "Ir3": -1.2}, "mean_basin_volumes_Å3": {"Sc": 9.3, "Ir": 22.4, "Ga": 10.9}}, "ground_state": {"method": "r²SCAN", "program": "our DFT code", "energy_above_hull_meV_per_atom": 28, "magnetic_order": "none"}, "run_times": {"this_property": ["Our DFT code, r²SCAN single point with Bader charges (10 atoms, 576 k-points): 33 s on 4 vCPUs (AMD EPYC)."]}}